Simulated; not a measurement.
{"formula": "C12H10O2PbS2", "space_group": "P2_1/c", "property": "surface energy and band edges", "of": {"face": "(1 0 1)", "termination": "H, with half a plane of H4C2O2 at 0.68 Å, 2 C at 1.05 Å and H at 1.64 Å beneath it as cut"}, "method": {"name": "r²SCAN+rVV10 on a slab, with HSE06 for the band edges that are marked so", "program": "dft", "known_error": "In our tests on ten faces, ionisation energies were on average 0.4 eV off in HSE06 and 0.8 in r²SCAN, and up to 1.1 and 1.7 too low (MgO), and seven faces' affinities 0.3 and 0.4 eV off on average, and up to 0.9 and 1.2; the surface energy is untested."}, "notes": ["Layers, chains or molecules can stay where the learned potential left them, with forces under the limit, so the outer atoms' moves are unsure.", "The cut isn't flat, but goes round some atoms.", "The slab is bare and stoichiometric. A learned potential (PET-OMat) chose its cut and starting positions, from which r²SCAN+rVV10 relaxed it, with its middle held. A reconstruction may have been missed.", "The remaining notes are on the crystal's structure and ground state.", "Without spin–orbit coupling, the gap in r²SCAN+rVV10 of a compound of Pb, Bi or Po can be far wider than the real one, as it is in PbTe and Bi₂Te₃.", "With spin–orbit coupling a gap in r²SCAN+rVV10 is usually too narrow, so it needn't be nearer the real one than the gap without."], "caution": "The crystal's structure or ground state is in some doubt; see the notes after the results.", "values": {"surface_energy_J_per_m2": 0.23, "ionisation_energy_eV": 5.07, "electron_affinity_eV": 3.7, "ionisation_energy_hse06_eV": 5.37, "electron_affinity_hse06_eV": 3.49, "gap_at_face_eV": 1.37, "tensile_surface_stress_averaged_over_directions_N_per_m": 0.2, "outer_atoms_move_out_from_slab_middle_A": {"H": 0.32}}, "structure": {"cell": {"a": 14.987, "b": 5.11, "c": 7.554, "beta": 97.71}, "sites": [["Pb", "2a", 0, 0, 0], ["H", "4e", 0.1932, 0.1408, 0.7084], ["H", "4e", 0.2325, 0.6422, 0.5048], ["H", "4e", 0.3529, 0.1419, 0.6652], ["H", "4e", 0.3927, 0.6445, 0.4637], ["H", "4e", 0.491, 0.335, 0.7531], ["C", "4e", 0.2007, -0.0009, 0.3576], ["C", "4e", 0.2364, 0.2985, 0.7645], ["C", "4e", 0.2581, 0.7008, 0.9295], ["C", "4e", 0.3267, 0.2975, 0.741], ["C", "4e", 0.3485, 0.7001, 0.9072], ["C", "4e", 0.3828, 0.0013, 0.3126], ["O", "4e", 0.4719, -0.0083, 0.2892], ["S", "4e", 0.0853, 0.502, 0.8846]], "relaxed_in": "r²SCAN+rVV10", "starting_structure": "a measured one from the Crystallography Open Database", "slab": {"atoms": 162, "thickness_A": 19.1, "surface_cell": {"a": 5.11, "b": 17.66, "gamma": 90.0}}}, "ground_state": {"method": "r²SCAN+rVV10", "program": "dft", "energy_above_hull_meV_per_atom": 184, "magnetic_order": "none"}, "notes_on_the_results": {"notes": ["The cut breaks 2.2 Pb–S (3.01 Å) bonds per nm², besides 2.2 H···O (1.80 Å) hydrogen bonds, for the two new faces together.", "The values leave out spin–orbit coupling, which takes the crystal's gap from 1.37 to 1.11 eV, and can move both band edges.", "The remaining notes are on the crystal's structure and ground state.", "The crystal's relaxation moved far from the starting structure."]}, "run_times": {"this_property": ["The learned potential PET-OMat, first guess at the structure, which DFT may not use (54 atoms): 17 s on 4 vCPUs (Intel Xeon).", "The learned potential PET-OMat, screening and relaxations of candidate slabs, 4 runs: from 5.4 min (at most 128 atoms, 1 face) to 14 min (at most 200 atoms, 9 faces) on 16 vCPUs (Intel Xeon), summing to 33 min.", "r²SCAN+rVV10 relaxation in a fixed cell, 8 runs (cell with vacuum): from 38 s (108 atoms, 4 k-points, 12 steps) to 6.8 min (270 atoms, 4 k-points, 9 steps) on 16 vCPUs, summing to 28 min.", "r²SCAN+rVV10 single point, 15 runs: from 9 s (108 atoms, 3 k-points, cell with vacuum) to 2.9 min (270 atoms, 4 k-points, cell with vacuum) on 16 vCPUs, summing to 13 min.", "r²SCAN+rVV10 single point with band energies, 6 runs: from 8 s (54 atoms, 12 k-points, bands at 1 k-point) to 6.2 min (270 atoms, 4 k-points, bands at 13 k-points, cell with vacuum) on 16 vCPUs (Intel Xeon), summing to 17 min.", "HSE06 single point with band energies (54 atoms, 32 k-points, bands at 2 k-points): 55 s on 32 vCPUs (AMD EPYC).", "HSE06 single point, 4 runs (3 k-points, cell with vacuum): from 1.9 min (108 atoms) to 7.2 min (162 atoms) on 16 vCPUs (Intel Xeon), summing to 19 min.", "Together these used 30 vCPU-hours.", "These runs were for 4 cuts of its faces together."]}}